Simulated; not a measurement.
{"formula": "MgNi2WO6", "space_group": "R3", "property": "electric field gradients and quadrupole couplings", "method": {"name": "r²SCAN+U (U = 2.4 eV on Ni and 3 eV on W)", "program": "our DFT code", "known_error": "In our tests on 74 crystals, none a known magnet or with a U, 83 quadrupole couplings lay typically 10% from the measured ones, but small ones can be far off, and in four salts with nearly degenerate d orbitals Fe's Mössbauer splittings were mostly 1.6 to 3 times too large."}, "notes": ["The gradients are for atoms at rest. Vzz is the tensor's principal value of largest size. A coupling is the size of eQVzz/h, for the isotope's tabulated quadrupole moment Q (Stone, IAEA, INDC(NDS)-0833, 2021). A site's number counts its element's sites in the structure's order.", "Spin–orbit coupling is left out, which can move the gradients at and beside W. In our tests it moved some heavy elements' by next to nothing, and Bi's in Bi₂Se₃ by over half.", "We haven't compared a gradient at W with measurement, so the known error doesn't cover it.", "The gradients are those of the magnetic state, whose order, uneven filling of the orbitals or slight distortion can give a site a gradient or an asymmetry that the structure's symmetry forbids. Where it makes a site's atoms differ, the largest is given. An NQR line leaves out the hyperfine field of that order, which would split it.", "The remaining notes are on the crystal's structure and ground state.", "In our tests on oxides of divalent Mn or Ni, the gap in r²SCAN with a U was mostly too narrow, by up to 1.8 eV.", "r²SCAN+U can choose the wrong magnetic order, or give one to a crystal that really has none."], "caution": "Some of these results are doubtful; see the notes after them.", "values": {"sites": {"Mg": {"Vzz_1e21_V_per_m2": 0.72, "asymmetry": 0.0, "Vzz_axis": "along c", "isotope": "25Mg", "quadrupole_coupling_size_MHz": 3.45, "highest_NQR_line_MHz": 1.03}, "Ni1": {"Vzz_1e21_V_per_m2": -0.5, "asymmetry": 0.0, "isotope": "61Ni", "quadrupole_coupling_size_MHz": 1.97, "highest_NQR_line_MHz": 0.987}, "Ni2": {"Vzz_1e21_V_per_m2": 0.129, "asymmetry": 0.0, "isotope": "61Ni", "quadrupole_coupling_size_MHz": 0.504, "highest_NQR_line_MHz": 0.252}, "W": {"Vzz_1e21_V_per_m2": 5.0, "asymmetry": 0.0}, "O1": {"Vzz_1e21_V_per_m2": 3.02, "asymmetry": 0.55, "isotope": "17O", "quadrupole_coupling_size_MHz": 1.87, "highest_NQR_line_MHz": 0.532}, "O2": {"Vzz_1e21_V_per_m2": -3.54, "asymmetry": 0.56, "isotope": "17O", "quadrupole_coupling_size_MHz": 2.19, "highest_NQR_line_MHz": 0.623}}}, "structure": {"cell": {"a": 5.095, "c": 13.888}, "sites": [["Mg", "3a", 0, 0, 0], ["Ni", "3a", 0, 0, 0.2076], ["Ni", "3a", 0, 0, 0.7053], ["W", "3a", 0, 0, 0.506], ["O", "9b", 0, 0.3605, 0.7735], ["O", "9b", 0.0053, 0.7096, 0.6011]], "relaxed_in": "r²SCAN+U (U = 2.4 eV on Ni and 3 eV on W)", "starting_structure": "a calculated one from the Alexandria database"}, "ground_state": {"method": "r²SCAN+U", "program": "our DFT code", "energy_above_hull_meV_per_atom": 63, "magnetic_order": "antiferromagnetic"}, "notes_on_the_results": {"notes": ["The gradient at Ni1 and Ni2 is less sure than the known error says. In our repeats of gradients over 0.3 × 10²¹ V/m² that passed our other checks, our DFT code's and VASP's sizes differed by over a quarter at 17 of 48 sites of Ni and 12 of 44 of Ir, against 4% of all others."]}, "run_times": {"this_property": ["Our DFT code, r²SCAN+U single point with electric field gradients (20 atoms, 256 k-points, spin-polarised): 50 s on 16 vCPUs (AMD EPYC)."]}}